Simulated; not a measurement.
{"formula": "NaV3(SO4)2(OH)6", "space_group": "R-3m", "property": "band gap", "method": {"name": "HSE06, without phonons or spin–orbit coupling", "program": "dft", "known_error": "In our tests on seven magnetic oxides of Ti or V, HSE06's gap was 0.9 to 2.2 eV wider than the measured one."}, "notes": ["HSE06's band edges were sought on its k-mesh, at points where the ground state's bands lie at or near their edges, and where its own levels pointed to a narrower gap. So a place that symmetry doesn't fix is usually taken from those bands, and is only rough.", "Excitations within a partly filled d shell can absorb light far below this gap.", "Coordinates of k are in the reciprocal axes of the conventional cell.", "The remaining notes are on the crystal's structure and ground state.", "r²SCAN+U can choose the wrong magnetic order, or give one to a crystal that really has none."], "caution": "The crystal's structure or ground state is in some doubt; see the notes after the results.", "values": {"band_gap_eV": 3.12, "gap_type": "direct", "valence_top_at": "near k = (0.33, 0.34, 0.44)", "conduction_bottom_at": "near k = (0.33, 0.34, 0.44)", "least_direct_gap_eV": 3.12, "sizes_of_the_largest_moments_within_atomic_spheres_μB": {"V": 1.56}}, "structure": {"cell": {"a": 7.286, "c": 16.832}, "sites": [["Na", "3a", 0, 0, 0], ["V", "9d", 0.5, 0, 0.5], ["H", "18h", 0.1386, 0.8614, 0.5615], ["S", "6c", 0, 0, 0.3111], ["O", "6c", 0, 0, 0.3982], ["O", "18h", 0.111, 0.889, 0.7179], ["O", "18h", 0.127, 0.873, 0.1331]], "relaxed_in": "r²SCAN+U (U = 1 eV on V)", "starting_structure": "a measured one, of the deuterated compound, from the Crystallography Open Database"}, "ground_state": {"method": "r²SCAN+U", "program": "dft", "energy_above_hull_meV_per_atom": 0, "band_gap_eV": 1.5, "magnetic_order": "ferromagnetic", "kind_of_order_is_decided_in_this_method": false}, "notes_on_the_results": {"notes": ["Both edges belong to the majority spin.", "The valence bands are as high at a point near k = (0.33, 0.33, 0), to within 0.01 eV.", "The remaining notes are on the crystal's structure and ground state.", "The magnetic order is undecided, since the lowest states are too close to rank with confidence."]}, "run_times": {"this_property": ["HSE06 single point with band energies (26 atoms, 3×3×3 k-mesh, bands at 4 k-points, spin-polarised): 54 s on 16 vCPUs (AMD EPYC)."]}}